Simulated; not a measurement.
{"formula": "KAg(NO3)2", "space_group": "C2/c", "property": "relaxed structure and formation energy", "method": {"name": "r²SCAN", "program": "dft", "known_error": "On oxides and halides in our tests, it missed measured formation enthalpies by 0.07 eV per atom and volumes by 1% on average. Its competing phases and elements may have used any of our builds. Put on one zero, their energies agreed within 0.13 meV per atom in nine of ten, but about one magnetic run in fifty ended in another state."}, "notes": ["The hull is built from a list of measured and predicted phases of these elements, in the same method. Most of those were relaxed by a learned potential and then loosely by DFT, which in a few left the potential's cell as it was.", "In our tests the cohesive energies of 22 transition metals missed by 0.4 eV per atom on average, and a compound carries its elements' errors in proportion.", "A label such as O1 counts that element's sites, in the structure's order.", "The formation energy is relative to bcc K, fcc Ag, N₂ molecules and O₂ molecules.", "r²SCAN puts Cu's and Ag's filled d levels too high, so such a compound's gap is typically 0.8 to 1.5 eV too narrow, and can close."], "caution": "Some of these results are doubtful; see the notes after them.", "values": {"formation_energy_eV_per_atom": -0.659, "energy_above_hull_meV_per_atom": 23, "cohesive_energy_eV_per_atom": 3.69, "band_gap_eV": 2.54, "gap_is_direct": false, "least_direct_gap_eV": 2.6, "density_g_per_cm3": 3.09, "volume_Å3_per_atom": 14.54, "magnetic_order": "none", "dimensions_of_bonding": 3, "is_polar": false, "nearest_neighbours_Å": {"N–O": 1.25, "Ag–O": 2.36, "K–O": 2.67}, "neighbours": {"K": "8 O at 2.67 to 2.94 Å", "Ag": "6 O (2 at 2.36, 2 at 2.49 and 2 at 2.70 Å) [AgO₆ octahedron, uneven bonds, angles 69 to 121°; 2 more O at 3.18 Å]", "N": "3 O (1 at 1.25 and 2 at 1.26 Å)", "O1": "1 N at 1.26 Å, 1 Ag at 2.36 Å (N–O–Ag 114°) and 1 K at 2.67 Å", "O2": "1 N at 1.25 Å, 1 Ag at 2.70 Å and 2 K at 2.75 and 2.94 Å", "O3": "1 N at 1.26 Å, 1 Ag at 2.49 Å and 1 K at 2.77 Å"}, "shortest_distances_of_other_pairs_Å": {"K–N": 3.22, "K–K": 3.96}, "lowest_mixture_of_other_formulas": [{"formula": "AgNO3", "space_group": "Pbca", "share_of_atoms": 0.5, "formation_energy_eV_per_atom": -0.3, "structure_is_from": "the Materials Project"}, {"formula": "KNO3", "space_group": "Pnma", "share_of_atoms": 0.5, "formation_energy_eV_per_atom": -1.059, "structure_is_from": "the Materials Project"}], "energy_above_that_mixture_meV_per_atom": 21}, "measured": ["Measured on KNO3AgNO3 (phase not stated): density 3.219 g/cm³ (monoclinic).", "Measured on KAg(NO3)2 (phase not stated): density 3.22 g/cm³.", "Measured on KAgN2O6 (P21/c): volume 14.08 Å³/atom (diffraction)."], "structure": {"cell": {"a": 9.234, "b": 10.049, "c": 6.562, "beta": 107.23}, "sites": [["K", "4e", 0, 0.1105, 0.25], ["Ag", "4e", 0, 0.6387, 0.25], ["N", "8f", 0.2324, 0.3953, 0.1952], ["O", "8f", 0.136, 0.3089, 0.1068], ["O", "8f", 0.1428, 0.1396, 0.6789], ["O", "8f", 0.2051, 0.4836, 0.6549]], "relaxed_in": "r²SCAN", "before_relaxation": {"source": "a calculated one from the Alexandria database", "space_group": "C2/c", "cell": {"a": 9.282, "b": 10.488, "c": 6.792, "beta": 107.79}, "sites": [["K", "4e", 0, 0.1186, 0.25], ["Ag", "4e", 0, 0.6395, 0.25], ["N", "8f", 0.2329, 0.3954, 0.205], ["O", "8f", 0.1316, 0.3173, 0.1063], ["O", "8f", 0.1438, 0.1461, 0.6725], ["O", "8f", 0.2123, 0.4853, 0.6795]]}}, "notes_on_the_results": {"notes": ["DFT reaches this structure both by itself and after a learned potential has taken the relaxation's first steps. No distortion of lower symmetry was looked for, except any that an order of spins or orbitals brings, so the crystal may be unstable against one.", "Through its 6 O, Ag shares corners with 6 N. Through its 3 O, N shares corners with 3 Ag. That count leaves out K.", "The crystal lies 23 meV per atom above another structure of this formula, a measured one (COD 1509419) in space group P2_1/c. That structure has a formation energy of −0.682 eV per atom and 13.7 Å³ per atom, and is listed with 40 atoms in its primitive cell. On its own mesh of k-points, that structure's gap is 2.8 eV in r²SCAN.", "No moments survive from a start with parallel spins.", "The band gap is indirect, from Γ to the zone-boundary point k = (0, 1, 0). The least direct gap lies at the zone-boundary point k = (0, 1, 0). Here k is in the reciprocal axes of the conventional cell."]}, "run_times": {"relaxation_and_ground_state": ["The learned potential PET-MAD, first guess at the structure, which DFT may not use (20 atoms): 21 s on 4 vCPUs (AMD EPYC).", "r²SCAN single point, 2 runs (20 atoms, spin-polarised): 19 s (36 k-points) and 30 s (40 k-points) on 4 vCPUs (Intel Xeon).", "r²SCAN single point (20 atoms, 147 k-points): 11 s on 16 vCPUs (Intel Xeon).", "r²SCAN relaxation, 2 runs (20 atoms): 15 s (40 k-points, 11 steps) and 19 s (24 k-points, 8 steps) on 16 vCPUs (Intel Xeon).", "r²SCAN single point with band energies (20 atoms, 40 k-points, bands at 65 k-points): 11 s on 16 vCPUs (Intel Xeon).", "r²SCAN single point with band energies (20 atoms, 40 k-points, bands at 10 k-points): 18 s on 4 vCPUs (Intel Xeon).", "Together these used 21 vCPU-minutes."]}}